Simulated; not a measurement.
{"formula": "Sc8MnZn2", "space_group": "C2/m", "property": "orbital make-up of the electronic states", "method": {"name": "r²SCAN, with Löwdin's projections of the states", "program": "our DFT code", "known_error": "In our tests on 61 crystals, our DFT code and VASP agreed within 0.05 eV on a centre and 1 point on a share nine times in ten, but another choice of orbitals often changes a share by 10 to 60% of itself, and typically moves a centre by 0.1 eV, or by 0.3 for an early metal's d and 0.7 for a metal's p."}, "notes": ["Our DFT code projects the states on free atoms' orbitals, made orthogonal by Löwdin's method, and our own script averages over energy, so counts and shares are approximate.", "A shell's centre is the mean energy of the middle 80% of its filled states, over all its element's atoms, and its marks are the means around their 10% and 90% points. Its count includes its share of the bonds, so a formally empty shell has one too.", "In our tests against measurement (in arXiv:1505.05245 and arXiv:2007.11150), r²SCAN put the d states of Zn and Cd 1.6 to 3.2 eV too high.", "Energies are from the Fermi level, and states are counted down to −12 eV, or −17 for Sc 3d and Zn 3d. A shell may have gaps between its marks, so its centre is a mean and needn't be a level. Weight in a distant band can pull a mark far out, and the centre too.", "Densities of states are of both spins, and are converged to about 5%, except beside narrow peaks and in dips. Those at the Fermi level are averaged over about 0.1 eV, so beside a steep edge they take in its tail.", "The rest of the states lies in shells that aren't named, such as most elements' outer s, or in no orbital, as between the atoms. Most metals' empty p shells aren't projected on, so their neighbours' counts and shares take in part of that weight.", "The d shell of Sc is wide enough to take in part of the neighbours' states, so its weight in the filled states and at the Fermi level can be too high.", "The remaining notes are on the crystal's structure and ground state.", "r²SCAN can give a metal moments that are too large, or that the real one lacks, and can choose the wrong order."], "structure": {"cell": {"a": 16.041, "b": 4.83, "c": 6.49, "beta": 110.33}, "sites": [["Sc", "4i", 0.0934, 0, 0.4545], ["Sc", "4i", 0.1666, 0, 0.9629], ["Sc", "4i", 0.3097, 0, 0.7103], ["Sc", "4i", 0.4754, 0, 0.2239], ["Mn", "2a", 0, 0, 0], ["Zn", "4i", 0.3182, 0, 0.3038]], "relaxed_in": "r²SCAN", "starting_structure": "a calculated one from the Alexandria database"}, "values": {"filled_shells": {"Sc 3d": {"electrons_per_atom": 2.0, "centre_eV": -1.25, "lower_mark_eV": -3.2, "upper_mark_eV": -0.3}, "Mn 3d": {"electrons_per_atom": 5.6, "centre_eV": -2.88, "lower_mark_eV": -3.4, "upper_mark_eV": -0.9}, "Zn 3d": {"electrons_per_atom": 9.9, "centre_eV": -7.34, "lower_mark_eV": -7.4, "upper_mark_eV": -7.3}}, "states_at_the_fermi_level_per_eV_per_atom": 0.64, "mean_states_per_eV_per_atom_in_ranges_from_the_fermi_level": {"−1.5 to 0 eV": 0.92, "−0.3 to 0 eV": 0.7, "0 to 0.3 eV": 0.82, "0 to 1.5 eV": 1.4}, "shares_at_the_fermi_level_percent": {"Sc 3d": 76, "Mn 3d": 8, "the rest": 16}, "states_at_the_fermi_level_per_eV_per_atom_of_its_element": {"Sc 3d": 0.67, "Mn 3d": 0.53, "Zn 3d": 0.016}}, "ground_state": {"method": "r²SCAN", "program": "our DFT code", "energy_above_hull_meV_per_atom": 61, "magnetic_order": "antiferromagnetic"}, "notes_on_the_results": {"notes": ["Within 1.5 eV of the Fermi level the density of states, per eV and atom and averaged over about 0.1 eV, is highest (1.91) at +0.70 eV. Within 1.5 eV of the Fermi level it is lowest (0.62) at +0.05 eV."]}, "run_times": {"this_property": ["Our DFT code, r²SCAN single point with density of states (22 atoms, 120 k-points, 693-point k-mesh for the density of states, spin-polarised): 4.0 min on 16 vCPUs (AMD EPYC)."]}}